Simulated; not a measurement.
{"formula": "YBiO4", "space_group": "P2/c", "property": "phonon spectrum", "method": {"name": "harmonic phonons by finite displacements in r²SCAN", "program": "The DFT code for the forces and phonopy 4.13 for the interpolation, with our own scripts for the force constants and sums", "known_error": "In our tests of r²SCAN on insulators without moments, the highest optical frequency at Γ, without any longitudinal shift, was typically 1.3% from the measured one (91 crystals) and the entropy at 298 K 1.2% (62), with nine in ten within about 6 and 4%, but one soft polar mode was 30% too low."}, "notes": ["The force constants are from frozen waves at 8 distinct wavevectors, on a superlattice that is at least 10 Å across.", "The LO–TO splitting is from Born charges and ε∞ found by perturbation theory with r²SCAN.", "The optical frequencies at Γ are without the shift of the longitudinal modes.", "The sums over the modes are given whether or not the crystal survives to each temperature, and leave out anharmonicity and thermal expansion.", "An instability between the calculated wavevectors could be missed, as could a weak one to a uniform strain.", "The Debye temperature is that of a Debye spectrum with the same mean frequency, and can lie far from the usual one, which rests on the sound waves.", "The dispersion's lines are in the reciprocal axes of the conventional cell, and run from Γ up to the wave that doubles the primitive cell. A point with * is interpolated, which is least sure for the lowest branches, and can make a real mode imaginary. At ζ = 0 the longitudinal modes have their shift for that direction.", "Wavevectors q are in the reciprocal axes of the conventional cell.", "The vibrations are calculated without spin–orbit coupling, which can shift them with such heavy atoms.", "The remaining notes are on the crystal's structure and ground state.", "The gap in r²SCAN is typically 20 to 30% too narrow, by our tests."], "values": {"has_imaginary_modes": false, "highest_frequency_cm-1": 662, "optical_frequencies_at_gamma_cm-1": [85, 87, 108, 132, 135, 160, 167, 186, 196, 199, 207, 231, 242, 272, 277, 284, 289, 331, 350, 355, 379, 390, 433, 443, 508, 524, 561, 575, 581, 598, 609, 635, 635], "highest_longitudinal_frequency_at_gamma_cm-1": 644, "frequencies_at_zone_boundary_cm-1": {"q = (1/2, 0, 0)": [45, 78, 79, 85, 122, 134, 157, 160, 163, 166, 169, 199, 203, 218, 227, 252, 270, 272, 287, 306, 328, 358, 364, 389, 414, 429, 458, 502, 550, 572, 574, 584, 588, 617, 632, 662], "q = (0, 1/2, 0)": [48, 56, 93, 95, 95, 114, 139, 167, 168, 171, 199, 205, 208, 212, 229, 249, 250, 286, 299, 331, 350, 353, 376, 388, 409, 423, 467, 514, 514, 568, 586, 588, 609, 627, 635, 644], "q = (0, 0, 1/2)": [52, 52, 100, 100, 110, 110, 159, 159, 172, 172, 198, 198, 205, 205, 259, 259, 276, 276, 317, 317, 332, 332, 366, 366, 426, 426, 491, 491, 544, 544, 600, 600, 618, 618, 633, 633], "q = (0, 1/2, 1/2)": [66, 66, 118, 118, 131, 131, 142, 142, 151, 151, 194, 194, 202, 202, 287, 287, 302, 302, 314, 314, 361, 361, 390, 390, 393, 393, 469, 469, 538, 538, 593, 593, 608, 608, 648, 648], "q = (1/2, 1/2, 0)": [70, 75, 85, 103, 108, 146, 147, 177, 181, 183, 188, 191, 210, 216, 238, 245, 268, 291, 294, 347, 361, 371, 376, 382, 418, 443, 454, 457, 536, 570, 570, 577, 596, 607, 640, 652], "q = (1/2, 0, 1/2)": [77, 77, 96, 96, 127, 127, 155, 155, 182, 182, 189, 189, 217, 217, 265, 265, 282, 282, 315, 315, 329, 329, 403, 403, 440, 440, 446, 446, 550, 550, 579, 579, 608, 608, 640, 640], "q = (1/2, 1/2, 1/2)": [87, 87, 95, 95, 107, 107, 134, 134, 192, 192, 198, 198, 222, 222, 276, 276, 291, 291, 326, 326, 369, 369, 405, 405, 415, 415, 450, 450, 547, 547, 573, 573, 603, 603, 641, 641]}, "dispersion_cm-1": {"(ζ, 0, 0)": {"ζ = 0": [0, 0, 0, 85, 88, 108, 132, 135, 160, 175, 186, 196, 199, 231, 240, 264, 272, 284, 289, 316, 331, 350, 355, 379, 390, 433, 443, 524, 544, 561, 581, 598, 609, 635, 635, 640], "ζ = 1/4*": [25, 41, 81, 93, 104, 120, 127, 149, 163, 168, 174, 192, 214, 228, 233, 257, 268, 279, 289, 310, 331, 355, 359, 384, 402, 431, 448, 514, 546, 565, 578, 594, 598, 622, 635, 654], "ζ = 1/2": [45, 78, 79, 85, 122, 134, 157, 160, 163, 166, 169, 199, 203, 218, 227, 252, 270, 272, 287, 306, 328, 358, 364, 389, 414, 429, 458, 502, 550, 572, 574, 584, 588, 617, 632, 662]}, "(0, ζ, 0)": {"ζ = 0": [0, 0, 0, 85, 87, 108, 135, 141, 160, 167, 186, 196, 207, 231, 236, 242, 272, 277, 284, 289, 331, 350, 379, 390, 433, 443, 468, 508, 525, 575, 581, 588, 598, 635, 635, 641], "ζ = 1/4*": [31, 38, 71, 88, 100, 105, 138, 141, 164, 178, 190, 202, 209, 231, 231, 240, 264, 282, 294, 301, 341, 350, 370, 397, 422, 436, 468, 511, 518, 572, 583, 589, 603, 632, 635, 642], "ζ = 1/2": [48, 56, 93, 95, 95, 114, 139, 167, 168, 171, 199, 205, 208, 212, 229, 249, 250, 286, 299, 331, 350, 353, 376, 388, 409, 423, 467, 514, 514, 568, 586, 588, 609, 627, 635, 644]}, "(0, 0, ζ)": {"ζ = 0": [0, 0, 0, 85, 108, 122, 132, 135, 160, 170, 186, 196, 199, 223, 231, 264, 272, 284, 286, 289, 331, 350, 355, 390, 433, 443, 469, 524, 535, 561, 581, 598, 609, 625, 635, 635], "ζ = 1/4*": [33, 37, 80, 98, 103, 116, 130, 151, 168, 173, 196, 199, 200, 220, 246, 265, 269, 278, 291, 307, 337, 343, 350, 386, 429, 436, 476, 509, 536, 556, 587, 603, 612, 623, 633, 634], "ζ = 1/2": [52, 52, 100, 100, 110, 110, 159, 159, 172, 172, 198, 198, 205, 205, 259, 259, 276, 276, 317, 317, 332, 332, 366, 366, 426, 426, 491, 491, 544, 544, 600, 600, 618, 618, 633, 633]}}, "density_of_states": {"bin_width_cm-1": 40, "percent_of_modes": [0, 5, 10, 7, 11, 7, 7, 7, 6, 5, 6, 4, 2, 4, 8, 7, 3]}, "mean_frequency_cm-1": 326, "mean_frequency_by_element_cm-1": {"Y": 184, "Bi": 143, "O": 407}, "debye_temperature_of_the_mean_frequency_K": 625, "widest_gap_cm-1": 0, "zero_point_energy_meV_per_atom": 60.6, "vibrational_free_energy_meV_per_atom": {"50 K": 60, "100 K": 58, "200 K": 48, "298 K": 30, "600 K": -63, "1000 K": -243}, "vibrational_entropy_J_per_K_mol_atoms": {"50 K": 1.6, "100 K": 5.6, "200 K": 14.2, "298 K": 21.4, "600 K": 36.7, "1000 K": 49.0}, "isochoric_heat_capacity_J_per_K_mol_atoms": {"50 K": 3.4, "100 K": 8.7, "200 K": 16.1, "298 K": 19.8, "600 K": 23.4, "1000 K": 24.4}, "isochoric_specific_heat_at_298_K_J_per_g_K": 0.328, "mean_on_site_force_constant_N_per_m": {"Y": 206, "Bi": 422, "O": 179}, "rms_displacement_along_one_axis_at_298_K_Å": {"Y": 0.069, "Bi": 0.067, "O": 0.087}, "rms_displacement_along_one_axis_at_0_K_Å": {"Y": 0.035, "Bi": 0.028, "O": 0.057}, "rms_displacement_by_axis_at_298_K_Å": {"Y": {"a": 0.067, "b": 0.068, "c": 0.07}, "Bi": {"a": 0.062, "b": 0.071, "c": 0.069}, "O": {"a": 0.089, "b": 0.083, "c": 0.089}}}, "structure": {"cell": {"a": 5.251, "b": 5.509, "c": 5.469, "beta": 94.39}, "sites": [["Y", "2e", 0, 0.2341, 0.25], ["Bi", "2f", 0.5, 0.7147, 0.25], ["O", "4g", 0.2442, 0.0593, 0.5709], ["O", "4g", 0.2529, 0.4508, 0.9779]], "relaxed_in": "r²SCAN", "starting_structure": "a calculated one, made by putting other elements into a structure from the Materials Project or the Crystallography Open Database and relaxing it with the learned potential PET-OMat"}, "ground_state": {"method": "r²SCAN", "program": "dft", "energy_above_hull_meV_per_atom": 0, "magnetic_order": "none"}, "notes_on_the_results": {"notes": ["The zone's boundary is listed only where a wave doubles the cell. The softest mode there has 35% of its kinetic energy on Bi, 33% on Y and 32% on O. O moves furthest.", "The spectrum has no gap wider than 6 cm⁻¹."]}, "run_times": {"this_property": ["r²SCAN single point (12 atoms, 192 k-points): 21 s on 4 vCPUs (AMD EPYC).", "r²SCAN single point, 84 runs: from 8 s (12 atoms, 192 k-points) to 29 s (24 atoms, 96 k-points) on 16 vCPUs (AMD EPYC), summing to 26 min.", "r²SCAN DFPT permittivity and Born charges with their ground state (12 atoms, 150 k-points, further k-points of its own for the field's response): 91 s on 16 vCPUs (AMD EPYC).", "phonopy, phonon spectrum and thermal properties from given force constants (12 atoms): 4 s on 4 vCPUs (AMD EPYC).", "phonopy, phonon density of states from given force constants (12 atoms): 3 s on 4 vCPUs (AMD EPYC).", "phonopy, phonon dispersion from given force constants (12 atoms): 2 s on 4 vCPUs (AMD EPYC).", "Together these used 7.5 vCPU-hours."]}}